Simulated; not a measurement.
{"formula": "YPt6Ge", "space_group": "P4/mmm", "property": "plasma frequency and Fermi velocity", "method": {"name": "r²SCAN", "program": "The DFT code and BoltzTraP2 26.3.1", "known_error": "In our tests on 28 metals, its plasma frequencies missed the measured ones by 13% in the median and were mostly too high, most of all in the magnets Fe and FeSn, at 1.7 and 2.6 times the measured."}, "notes": ["BoltzTraP2 interpolated the bands from 999 irreducible k-points. The sums over the Fermi surface are at 300 K, without spin–orbit coupling. The plasma frequency is Drude's, unscreened. All electrons are taken to have one mean free path λ, which isn't calculated. Correlations that make electrons heavier are left out."], "values": {"plasma_frequency_eV": 3.6, "rms_fermi_velocity_1e5_m_per_s": 4.13, "resistivity_times_mean_free_path_1e-16_ohm_m2": 18.0, "lowest_plasma_frequency_eV": 3.52, "highest_plasma_frequency_eV": 3.76, "resistivity_times_mean_free_path_along_best_axis_1e-16_ohm_m2": 17.0, "resistivity_times_mean_free_path_along_worst_axis_1e-16_ohm_m2": 18.5}, "structure": {"cell": {"a": 4.036, "c": 7.96}, "sites": [["Y", "1a", 0, 0, 0], ["Pt", "1c", 0.5, 0.5, 0], ["Pt", "1d", 0.5, 0.5, 0.5], ["Pt", "4i", 0, 0.5, 0.2634], ["Ge", "1b", 0, 0, 0.5]], "relaxed_in": "r²SCAN", "starting_structure": "a calculated one from the Alexandria database"}, "ground_state": {"method": "r²SCAN", "program": "dft", "energy_above_hull_meV_per_atom": 107, "magnetic_order": "none"}, "notes_on_the_results": {"notes": ["The plasma frequency is 3.52 eV in the ab plane and 3.76 along c, with a root mean square of 3.60. On their own k-mesh, these sums have 0.47 states per eV and atom at the Fermi level.", "The resistivity times λ is 18.5 × 10⁻¹⁶ Ω m² in the ab plane and 17.0 along c, with a harmonic mean of 18.0."]}, "run_times": {"this_property": ["r²SCAN single point with band energies, 2 runs (8 atoms, 384 k-points): 12 s (bands at 65 k-points) and 16 s (bands at 160 k-points) on 4 vCPUs (Intel Xeon).", "r²SCAN single point with band energies, 5 runs (8 atoms, 384 k-points): from 9 s (bands at 369 k-points) to 14 s (bands at 320 k-points) on 16 vCPUs (AMD EPYC), summing to 56 s.", "BoltzTraP2, band interpolation and Boltzmann transport, 4 runs (8 atoms, 8 bands): from 4 s (65 irreducible k-points) to 12 s (999 irreducible k-points) on 4 vCPUs (AMD EPYC), summing to 27 s.", "Together these used 19 vCPU-minutes."]}}